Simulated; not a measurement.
{"step": "CHCC* → CH* + C2*", "face": "tetragonal MoSi₂(110)", "about": "Part of a network of reactions for the thermal atomic layer deposition of MoSi2 on itself. The slab was cut from the crystal at rev-vdW-DF2's lattice (a = 3.215, c = 7.867 Å), and is 6.8 Å thick, with its lowest 50% of atoms held and Mo and Si outermost. In rev-vdW-DF2 its surface energy is 8% above that of the lowest face that was tried, (112), at chemical potentials midway between those of the film's equilibria with its two neighbouring solids. In rev-vdW-DF2's tests of this slab with Cl, CO and an adatom, a finer k-mesh than the energies' moved an energy of adsorption by up to 0.005 eV (0.2%), a wider cell (where the site was the same) by 0.007 eV (0.3%), and more held layers by 0.04 eV (2.1%), where the percentages are of those energies' mean size. The film is taken to be this form of the crystal, though it may grow in another, or be amorphous.", "method": "Plane-wave PAW DFT in our DFT code. rev-vdW-DF2 made the structures and vibrations, from starts that learned potentials proposed, and r²SCAN+rVV10, optB88-vdW and RPBE are single points on those structures. optB88-vdW is close kin to rev-vdW-DF2, so their agreement shows little, and RPBE has no dispersion, so it binds large fragments too weakly. A star marks what is adsorbed. Each fragment is alone in its cell on a clean face, where a film that grows is crowded and rough. Energies are electronic, with no zero-point energy unless they say so. The slab is Mo28Si56, with its lowest 42 atoms held, in a cell of 1.25 nm² by 22.5 Å, with a dipole correction. Its k-mesh is 2×2 shifted for structures and 3×3 for energies, which are extrapolated from a Gaussian smearing of 0.2 eV. Each energy had a search for lower electronic states. rev-vdW-DF2's also tested for a magnet, and the other methods have spin only where it found one. Wavenumbers are with the slab held still, so by the reduced mass the stretch of a bond to one of its atoms is too low, by up to about half where that atom is much the lighter. Reactants and products are each at their lowest found, and apart, from runs that aren't among those timed here. Atoms count as bonded within 1.22 times the sum of their covalent radii plus 0.1 Å, and hollows of different stacking aren't told apart.", "search": "The learned potential PET-MAD began 18 scans and 40 guesses with the bonds half made, and refined the lowest, which it also tried at 24 other places. Another learned potential climbed from 32 copies of the lowest tops. DFT tried 3 of the lowest paths, and a lower one may exist. Moves between sites and conformers are taken to be faster than the step. One calculator jumped between all these structures, which is the likely cause of any warning on its trajectory's energy.", "known_errors": ["Against 15 barriers of small molecules on Ru, Rh, Ir and NiAl, derived from measurements (three are those of functionals that match molecular beams, one of them RPBE), the mean absolute error was 0.41 eV (46% of the mean size) in rev-vdW-DF2, 0.50 (55%) in r²SCAN+rVV10, 0.35 (39%) in optB88-vdW and 0.16 (18%) in RPBE. On average rev-vdW-DF2 put the 7 from the gas 0.56 eV (77%) too low, the 5 splittings on the surface 0.29 eV (31%) too low and the 3 recombinations 0.28 eV (22%) too high. In rev-vdW-DF2, 29 differences between them of over 0.2 eV (0.87 on average) were 58% off, and 86% had the right sign. So rev-vdW-DF2 missed our pass mark (0.2 eV and 25%, with differences under 50% off and 85% right in sign). RPBE met it. Trends between faces are barely tested. No measured case had a halogen, a precursor or a large ligand, or was on Mo or a silicide.", "A random 162 steps were searched again on PET-MAD alone, about three times as hard and from another seed. In rev-vdW-DF2 its top was over 0.1 eV lower (about 14% of a typical barrier) in 24, and that much higher in 11. Only 10 of the lower ones were converged saddles that lead to the products, and those were at most 0.5 eV lower.", "As a test of the program alone, VASP made r²SCAN+rVV10 single points on the same structures for 1099 steps of smaller fragments without spin. Its barriers differed from our DFT code's by a mean 0.004 eV (0.6% of their mean size), and by at most 0.03."], "outcome": "The top is a saddle that was converged on DFT's forces, with a negative curvature along its mode. DFT relaxations from its two sides gave the structures before and after it. Those could stop at 0.05 eV/Å, so either may be a shelf and no true minimum.", "top_above_the_reactants_eV": {"rev-vdW-DF2": 1.28, "r²SCAN+rVV10": 1.34, "optB88-vdW": 1.42, "RPBE": 1.38, "range": "0.14 eV, 10% of their mean size (0.14 eV without RPBE)"}, "reaction_energy_eV": {"rev-vdW-DF2": -0.93, "r²SCAN+rVV10": -1.11, "optB88-vdW": -0.85, "RPBE": -0.87, "range": "0.26 eV, 28% of their mean size (0.26 eV without RPBE)", "signs": "agree"}, "rates": {"about": "By transition-state theory, at kT/h over the highest in free energy of the top and the two sides, with no tunnelling, diffusion or count of equivalent paths. Where two fragments meet, a constant is per site, and is to be multiplied by both coverages. The adsorbate's atoms vibrate harmonically on a rigid slab, with imaginary modes and those under 50 cm⁻¹ raised to that, which understates the entropy of what is loosely bound.", "°C": [200, 300, 400], "forward": {"rev-vdW-DF2_zero_point_change_to_the_top_eV": -0.07, "rev-vdW-DF2_prefactor_over_the_top_at_300_°C_per_s": "2.2e+12", "log10_rate_constant_per_s": {"rev-vdW-DF2": [-0.6, 1.6, 3.2], "r²SCAN+rVV10": [-1.2, 1.2, 2.8], "optB88-vdW": [-2.1, 0.5, 2.2], "RPBE": [-1.6, 0.8, 2.5], "range": [1.5, 1.1, 1.0], "range_without_RPBE": [1.5, 1.1, 1.0]}}, "backward": {"rev-vdW-DF2_zero_point_change_to_the_top_eV": -0.04, "rev-vdW-DF2_prefactor_over_the_top_at_300_°C_per_s": "8.0e+12", "log10_rate_constant_per_s": {"rev-vdW-DF2": [-10.3, -6.2, -3.3], "r²SCAN+rVV10": [-12.8, -8.3, -5.1], "optB88-vdW": [-10.9, -6.7, -3.8], "RPBE": [-10.7, -6.5, -3.6], "range": [2.5, 2.1, 1.8], "range_without_RPBE": [2.5, 2.1, 1.8]}}}, "in_rev-vdW-DF2": {"apart": {"CHCC*": "C to 2 Mo and 2 Si; C to 1 Mo (×2)", "CH*": "C to 2 Mo and 2 Si", "C2*": "C to 1 Mo and 2 Si (×2)"}, "along_the_path": {"before": {"eV_against_the_top_on_the_structures_mesh": 0.0, "parting_C2–C3_Å": 1.55, "bonded": "C to 1 Mo and 2 Si (×2); C to 2 Mo and 2 Si"}, "top": {"eV_against_the_top_on_the_structures_mesh": 0.0, "parting_C2–C3_Å": 1.61, "bonded": "C to 1 Mo and 2 Si (×2); C to 2 Mo and 2 Si"}, "after": {"eV_against_the_top_on_the_structures_mesh": -1.09, "parting_C2–C3_Å": 2.67, "bonded": "C to 1 Mo and 2 Si; C to 1 Mo and 1 Si; C to 2 Mo and 2 Si"}}, "at_the_top": {"bonds_to_the_slab_Å": {"C1–Si(s)": [1.97, 2.06], "C1–Mo(s)": [2.13], "C2–Si(s)": [2.09, 2.35], "C2–Mo(s)": [2.09], "C3–Si(s)": [1.91, 2.02], "C3–Mo(s)": [2.44, 2.58]}, "own_bonds_Å": {"C1–C2": 1.39, "C2–C3": 1.61, "C3–H4": 1.1}, "bader_charge_e": -2.86, "bader_charges_e": {"C1": -1.15, "C2": -0.55, "C3": -1.26, "H4": 0.1}, "work_function_eV": {"clean": 4.45, "with_it": 4.53}, "d_band_centre_of_the_bonded_atoms_when_clean_eV": -0.11, "largest_move_of_a_slab_atom_Å": 0.39, "wavenumbers_cm-1": "41 273 366 426 439 499 535 629 755 956 1205 2963", "structure_Å": "C1 0.00 0.00 1.24; C2 -0.66 -1.22 1.30; C3 -2.26 -1.37 1.10; H4 -2.70 -1.39 2.11; Si(s) 1.24 -0.85 -0.02; Si(s) -1.48 0.00 -0.18; Mo(s) 0.30 1.68 -0.02; Mo(s) -0.67 -2.85 -0.01; Si(s) -3.28 -2.52 -0.03; Mo(s) -3.96 0.17 -0.09"}}, "doubts": ["Some of these results are doubtful; see the notes after them."], "notes_on_the_results": {"doubts": ["On a rigid slab the saddle has no imaginary mode, so its lowest one is left out of the rates."]}, "run_times": ["a search for a fragment's poses with the learned potential PET-MAD (88 atoms): 474 s on 16 vCPUs (AMD EPYC).", "a search for a step's saddles with the learned potential PET-MAD (88 atoms): 727 s on 16 vCPUs (AMD EPYC).", "rev-vdW-DF2 search for a saddle and its ends in our DFT code, with the learned potential PET-MAD choosing the steps, 2 runs (88 atoms): 366 to 446 s each on 16 vCPUs (AMD EPYC, Intel Xeon).", "rev-vdW-DF2 relaxation of a slab in our DFT code (84 atoms): 23 s on 16 vCPUs (AMD EPYC).", "rev-vdW-DF2 single point on a slab in our DFT code, with a search for lower electronic states, 3 runs (84 to 88 atoms): 35 to 468 s each on 16 vCPUs (AMD EPYC, Intel Xeon).", "r²SCAN+rVV10 single point on a slab in our DFT code, with a search for lower electronic states, 2 runs (84 to 88 atoms): 154 to 251 s each on 16 vCPUs (AMD EPYC, Intel Xeon).", "optB88-vdW single point on a slab in our DFT code, with a search for lower electronic states, 2 runs (84 to 88 atoms): 60 to 63 s each on 16 vCPUs (AMD EPYC, Intel Xeon).", "RPBE single point on a slab in our DFT code, with a search for lower electronic states, 2 runs (84 to 88 atoms): 35 to 101 s each on 16 vCPUs (AMD EPYC, Intel Xeon).", "searches for saddles and their ends with a learned potential, and not DFT (88 atoms): 17 s on one shared H100.", "rev-vdW-DF2 force constants of an adsorbate by finite differences in our DFT code (88 atoms): 2,472 s on 16 vCPUs (Intel Xeon)."]}